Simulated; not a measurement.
{"formula": "C15H17O4P", "space_group": "P2_1", "property": "relaxed structure and formation energy", "method": {"name": "r²SCAN+rVV10", "program": "dft", "known_error": "On molecular and organic crystals with hydrogen in our tests, none with a Hubbard U, it put 14 formation energies 0.1 eV per atom below their measured enthalpies, and made volumes 5% too small, on average. Its competing phases and elements may have used any of our builds. Put on one zero, their energies agreed within 0.13 meV per atom in nine of ten, but about one magnetic run in fifty ended in another state."}, "notes": ["The hull is built from a list of measured and predicted phases of these elements, in the same method. Most of those were relaxed by a learned potential and then loosely by DFT, which in a few left the potential's cell as it was.", "The formation energy leaves out zero-point energy, which matters with so much hydrogen.", "The cohesive energy is relative to free atoms, and not to free molecules.", "An organic compound can lie far above the hull and still keep, since its bonds change only over high barriers.", "The groups are judged by their atoms' distances, and leave out bonds to metals.", "A label such as C1 counts that element's sites, in the structure's order.", "The formation energy is relative to graphite, H₂ molecules, black P (measured enthalpies usually start from red P or else from white P, which lies higher) and O₂ molecules.", "Our list of phases has no other structure of this formula, so none was compared.", "In a crystal of molecules, the gap in r²SCAN+rVV10 was typically 35 to 45% narrower than by G₀W₀ in our tests."], "values": {"formation_energy_eV_per_atom": -0.331, "energy_above_hull_meV_per_atom": 145, "cohesive_energy_eV_per_atom": 4.93, "band_gap_eV": 3.05, "gap_is_direct": false, "least_direct_gap_eV": 3.27, "density_g_per_cm3": 1.42, "volume_Å3_per_atom": 9.25, "magnetic_order": "none", "covalent_groups_of_non_metals_per_formula_unit": {"C15H17O4P": 1}, "dimensions_of_bonding": 0, "is_polar": true, "nearest_neighbours_Å": {"C–H": 1.08, "C–C": 1.37, "C–O": 1.39, "P–O": 1.46}, "neighbours": {"C1, C5, C6, C7, C11, C14 and C15": "1 H at 1.08 to 1.09 Å and 2 C at 1.37 to 1.41 Å (C–C–C 119 to 121°)", "C2 and C12": "2 H at 1.09 to 1.10 Å (109 to 110° apart), 1 O at 1.46 to 1.47 Å and 1 C at 1.52 to 1.53 Å (O–C–C 110 to 112°)", "C3 and C9": "3 C at 1.41 to 1.43 Å", "C4": "2 C at 1.37 and 1.41 Å and 1 O at 1.39 Å", "C8 and C13": "3 H at 1.09 Å and 1 C at 1.53 Å", "C10": "4 C (1 at 1.52 and 3 at 1.53 Å)", "H1, H2, H3, H4, H5, H6, H7, H8, H9, H10, H11, H12, H13, H14, H15, H16 and H17": "1 C at 1.08 to 1.10 Å", "P": "4 O at 1.46 to 1.60 Å", "O1, O2 and O4": "1 C at 1.39 to 1.47 Å and 1 P at 1.57 to 1.60 Å (C–O–P 116 to 122°)", "O3": "1 P at 1.46 Å"}, "lowest_mixture_of_other_formulas": [{"formula": "CH4", "space_group": "I-43m", "share_of_atoms": 0.473, "formation_energy_eV_per_atom": -0.258, "structure_is_from": "the Materials Project"}, {"formula": "C", "share_of_atoms": 0.311}, {"formula": "H3PO4", "space_group": "P2_1/c", "share_of_atoms": 0.216, "formation_energy_eV_per_atom": -1.641, "structure_is_from": "the Materials Project"}], "energy_above_that_mixture_meV_per_atom": 145}, "structure": {"cell": {"a": 6.519, "b": 8.959, "c": 11.922, "beta": 100.53}, "sites": [["C", "2a", 0.0174, 0, 0.0385], ["C", "2a", 0.0544, 0.1621, 0.5972], ["C", "2a", 0.0706, 0.8584, 0.8363], ["C", "2a", 0.1069, 0.787, 0.7359], ["C", "2a", 0.1169, 0.4338, 0.1576], ["C", "2a", 0.1421, 0.504, 0.0587], ["C", "2a", 0.1999, 0.9249, 0.0353], ["C", "2a", 0.2019, 0.3257, 0.7569], ["C", "2a", 0.2334, 0.8535, 0.9345], ["C", "2a", 0.2574, 0.2312, 0.6601], ["C", "2a", 0.2909, 0.7168, 0.7298], ["C", "2a", 0.346, 0.3325, 0.5779], ["C", "2a", 0.4184, 0.1124, 0.7072], ["C", "2a", 0.4213, 0.7784, 0.9274], ["C", "2a", 0.4495, 0.7124, 0.8275], ["H", "2a", -0.0078, 0.0813, 0.6505], ["H", "2a", -0.004, 0.055, 0.1164], ["H", "2a", 0.0623, 0.749, 0.4301], ["H", "2a", 0.081, 0.4077, 0.7256], ["H", "2a", 0.1439, 0.2545, 0.8187], ["H", "2a", 0.2411, 0.4346, 0.2315], ["H", "2a", 0.2867, 0.5615, 0.0545], ["H", "2a", 0.237, 0.4221, 0.5457], ["H", "2a", 0.3155, 0.6673, 0.6504], ["H", "2a", 0.3209, 0.9198, 0.1108], ["H", "2a", 0.3387, 0.3857, 0.8015], ["H", "2a", 0.3644, 0.0454, 0.7725], ["H", "2a", 0.4509, 0.037, 0.6406], ["H", "2a", 0.4049, 0.1581, 0.1789], ["H", "2a", 0.4354, 0.6666, 0.2541], ["H", "2a", 0.4957, 0.3802, 0.6171], ["H", "2a", 0.4548, 0.2756, -0.0018], ["P", "2a", 0.1976, 0.1616, 0.4076], ["O", "2a", 0.0502, 0.2987, 0.3601], ["O", "2a", 0.0857, 0.0787, 0.4965], ["O", "2a", 0.2489, 0.0597, 0.3211], ["O", "2a", 0.3879, 0.2466, 0.4795]], "relaxed_in": "r²SCAN+rVV10", "before_relaxation": {"source": "a measured one from the Crystallography Open Database", "space_group": "P2_1", "cell": {"a": 6.658, "b": 9.283, "c": 12.107, "beta": 99.83}, "sites": [["C", "2a", 0.0243, 0, 0.0325], ["C", "2a", 0.0585, 0.1688, 0.5927], ["C", "2a", 0.0672, 0.8564, 0.8354], ["C", "2a", 0.097, 0.7851, 0.7376], ["C", "2a", 0.1131, 0.4321, 0.1554], ["C", "2a", 0.1324, 0.5021, 0.06], ["C", "2a", 0.1981, 0.927, 0.0266], ["C", "2a", 0.2118, 0.3226, 0.7495], ["C", "2a", 0.227, 0.8539, 0.9292], ["C", "2a", 0.2587, 0.2306, 0.6527], ["C", "2a", 0.2745, 0.7164, 0.7297], ["C", "2a", 0.3471, 0.3267, 0.5715], ["C", "2a", 0.4084, 0.1106, 0.6967], ["C", "2a", 0.4083, 0.7786, 0.9191], ["C", "2a", 0.4303, 0.7128, 0.8225], ["H", "2a", 0.0025, 0.1052, 0.6432], ["H", "2a", 0.0095, 0.0484, 0.0978], ["H", "2a", 0.0378, 0.7468, 0.4278], ["H", "2a", 0.113, 0.3947, 0.7211], ["H", "2a", 0.1583, 0.2626, 0.8022], ["H", "2a", 0.22, 0.4338, 0.2158], ["H", "2a", 0.2518, 0.5524, 0.0559], ["H", "2a", 0.2538, 0.4054, 0.5478], ["H", "2a", 0.2918, 0.6724, 0.663], ["H", "2a", 0.3013, 0.9253, 0.0889], ["H", "2a", 0.3345, 0.3684, 0.7862], ["H", "2a", 0.35, 0.051, 0.7478], ["H", "2a", 0.436, 0.0532, 0.6351], ["H", "2a", 0.4491, 0.1645, 0.1821], ["H", "2a", 0.4669, 0.6522, 0.265], ["H", "2a", 0.475, 0.3675, 0.6088], ["H", "2a", 0.4861, 0.2746, 0.0198], ["P", "2a", 0.1961, 0.1638, 0.4044], ["O", "2a", 0.0587, 0.296, 0.3552], ["O", "2a", 0.0833, 0.0893, 0.4922], ["O", "2a", 0.2465, 0.0631, 0.3225], ["O", "2a", 0.3816, 0.2448, 0.4736]]}}, "measured": ["Measured at 292 K: a = 6.658 Å, b = 9.283 Å, c = 12.107 Å and β = 99.83° (Li et al., Acta Crystallographica E, 2006; COD 2209754). The relaxed volume is 7.2% smaller. In the measured cell, the relaxed fractional coordinates put every atom but H within 0.14 Å of its measured place, and every H within 0.31 Å. A measured place of H is often rough, above all where it was found with X-rays, which hardly see H and put it too near the atom that it is bonded to."], "notes_on_the_results": {"notes": ["DFT reaches this structure both by itself and after a learned potential has taken the relaxation's first steps. No distortion of lower symmetry was looked for, except any that an order of spins or orbitals brings, so the crystal may be unstable against one.", "Its volume ends 7% smaller than in the measured structure from which it began. The calculation leaves out thermal and zero-point expansion.", "The strongest bonds, judged by their lengths, form separate C₁₅H₁₇PO₄ groups, and the shortest contact between those is H–H at 2.29 Å. Between atoms other than H it is C–O at 3.19 Å.", "No moments survive from a start with parallel spins.", "The band gap is indirect, from the zone-boundary point k = (0, 0, 0.5) to the zone-boundary point k = (0.5, 0, 0). The least direct gap lies at Γ. Here k is in the reciprocal axes of the conventional cell."]}, "run_times": {"relaxation_and_ground_state": ["The learned potential PET-MAD, first guess at the structure, which DFT may not use (74 atoms): 71 s on 4 vCPUs (AMD EPYC).", "r²SCAN+rVV10 single point, 2 runs (74 atoms, 16 k-points, spin-polarised): 26 to 34 s each on 16 vCPUs (Intel Xeon).", "r²SCAN+rVV10 relaxation, 3 runs (74 atoms): from 35 s (12 k-points, 13 steps) to 76 s (72 k-points, 2 steps) on 16 vCPUs (Intel Xeon), summing to 2.7 min.", "r²SCAN+rVV10 single point with band energies, 2 runs (74 atoms, 16 k-points): 46 s (bands at 40 k-points) and 73 s (bands at 70 k-points) on 16 vCPUs (Intel Xeon).", "Together these used 96 vCPU-minutes."]}}